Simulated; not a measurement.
{"formula": "MgZn7Se8", "space_group": "F-43m", "property": "a dopant's or impurity's charge states, levels and formation energy", "of": {"defect": "Au on Zn's site", "site": ["Zn", "4b", 0.5, 0.5, 0.5]}, "series": ["Guests on Zn's site in MgZn7Se8 (F-43m)", "Au on Zn's site in different crystals"], "results": {"r²SCAN": {"method": {"name": "r²SCAN supercell at one k-point, searched from several starting structures in PBEsol, corrected for its size, and set against HSE06's band edges, with the energies of the states that are stable or nearly so from a larger supercell of 128 atoms", "program": "VASP 6.6.1 for the supercells and the alignment of the band edges, and our DFT code for the host's permittivities, gap in HSE06 and competing phases, with our own scripts for the search, the relaxations and the size correction", "known_error": "As it's run here, against 33 measured levels of 4d and 5d metals on a site (21 in Si or Ge), this method was 0.18 eV off on average, or 14% of the gap (35% at worst), and mostly too high, where guessing mid-gap is 26% off. Any that it didn't find in the gap (5) count as at its edge. That passed our mark. As it's run here, 23 levels of single acceptors were 0.20 eV from measured ones on average, or 48% of their mean depth, and mostly too deep. It gave no value for 1 more, which may be the harder ones. The tests of the method as it's run here weren't blind: the calculation, and our rules for which values count, were refined after results on those cases had been seen, though nothing was fitted to them. With earlier builds and no larger supercell, a blind test missed our pass mark on 15 acceptors, whose depths were 0.20 eV from measured ones on average (75% of the mean depth), and mostly too large. Localised holes have come out as much as 0.8 eV too deep, which for Zn in Ga₂O₃ was 108% of the measured depth. Formation energies were checked only for 8 interstitial 3d metals in Si, and were 0.43 eV (16%) from measured ones on average, and mostly too low.", "formation_energies": "They are VASP's, all raised by 0.06 eV, which is our DFT code's difference from it on single points at a charge of −1, each with its own elements. That is because VASP's PAW files here are lighter."}, "values": {"host_band_gap_in_HSE06_eV": 2.5, "stable_charges": [0, -1], "further_charges_may_be_stable": true, "transition_levels": [{"charges": "0/-1", "rests_on": "the carrier's orbital in the distorted cell without it, which avoids self-interaction", "above_valence_band_eV": 1.09, "kind": "hole localised at the defect"}], "formation_energy_with_fermi_level_at_valence_band_top_eV": {"0": 1.13, "-1": 2.22}, "formation_energy_with_fermi_level_in_mid_gap_eV": 0.97, "growth_for_these_energies": {"favours_the_defect": "most", "chemical_potentials_from_elements_at_0_K_eV": {"Au": -0.23, "Zn": -1.67}, "in_equilibrium_with": ["the phases into which the crystal would decompose, in its place", "solid AuSe from the Materials Project", "solid ZnSe from the Materials Project"]}, "unpaired_electrons": {"0": 1, "-1": 0}}, "bader_charges": {"method": "Bader's partition of r²SCAN's density in our DFT code, on VASP's structures and spins, in units of e. They are usually much smaller than formal charges.", "by_the_cell's_charge": {"−1": {"guest": 0.0, "atom_that_it_replaces": 0.84, "nearest_neighbours": [{"element": "Se", "count": 4, "mean_charge": -0.74, "in_the_perfect_crystal": -0.84}]}}}, "second_code": {"method": "Our DFT code repeated the stable states in r²SCAN as single points on VASP's structures and spins, with its own PAW files and its own energies of the elements. It then searched each for a lower electronic state, with the spin free and the atoms held. The structures, the band edges, any change in a larger supercell and any hydrogen-like estimate are taken from the first calculation, so those aren't checked. For a localised carrier only the closed shell at its structure was repeated, since its energy is taken from that.", "levels_above_valence_band": {"(0/−1)": {"VASP_eV": 1.09, "dft_eV": 1.08, "difference_as_percent_of_the_gap": -0.5}}, "formation_energy_from_the_elements_in_mid_gap": {"VASP_eV": 2.35, "dft_eV": 2.41, "difference_as_percent": 2.6}, "search_by_charge": {"−1": "It found no state more than 0.05 eV lower."}}}, "HSE06": {"method": {"name": "HSE06 supercell at one k-point, with the atoms relaxed from where r²SCAN left them after a search in PBEsol, and corrected for its size, with r²SCAN's changes of energy in a larger supercell of 128 atoms", "program": "Our DFT code, after the semilocal runs in VASP 6.6.1, with our own scripts for the search, the relaxations and the size correction", "known_error": "As it's run here, against 33 measured levels of 4d and 5d metals on a site (21 in Si or Ge), this method was 0.12 eV off on average, or 10% of the gap (32% at worst), and mostly too high, where guessing mid-gap is 26% off. Any that it didn't find in the gap (6) count as at its edge. That passed our mark. As it's run here, 22 levels of single acceptors were 0.12 eV from measured ones on average, or 29% of their mean depth. It gave no value for 2 more, which may be the harder ones. The tests of the method as it's run here weren't blind: the calculation, and our rules for which values count, were refined after results on those cases had been seen, though nothing was fitted to them. It usually binds a localised hole less deeply than the study in r²SCAN does."}, "values": {"host_band_gap_eV": 2.5, "stable_charges": [1, 0, -1], "transition_levels": [{"charges": "+1/0", "above_valence_band_eV": 0.14, "below_conduction_band_eV": 2.35}, {"charges": "0/-1", "above_valence_band_eV": 0.87, "below_conduction_band_eV": 1.62}]}}, "DD-RSH-CAM": {"method": {"name": "DD-RSH-CAM supercell at one k-point, with the atoms relaxed from where r²SCAN left them after a search in PBEsol, and corrected for its size, with r²SCAN's changes of energy in a larger supercell of 128 atoms", "program": "Our DFT code, after the semilocal runs in VASP 6.6.1, with our own scripts for the search, the relaxations and the size correction", "known_error": "As it's run here, against 31 measured levels of 4d and 5d metals on a site (21 in Si or Ge), this method was 0.17 eV off on average, or 13% of the gap (32% at worst), and mostly too high, where guessing mid-gap is 25% off. Any that it didn't find in the gap (6) count as at its edge. That passed our mark. It gave no value for 2 more. As it's run here, 20 levels of single acceptors were 0.53 eV from measured ones on average, or 122% of their mean depth, and mostly too deep. We count that as a miss. It gave no value for 4 more, which may be the harder ones. The tests of the method as it's run here weren't blind: the calculation, and our rules for which values count, were refined after results on those cases had been seen, though nothing was fitted to them. Localised holes have come out over 1 eV too deep, which for Li in MgO is over 150% of the measured depth."}, "values": {"host_band_gap_eV": 3.2, "stable_charges": [1, 0, -1], "transition_levels": [{"charges": "+1/0", "above_valence_band_eV": 0.36, "below_conduction_band_eV": 2.84}, {"charges": "0/-1", "above_valence_band_eV": 1.11, "below_conduction_band_eV": 2.09}], "capture_of_a_carrier": {"charge_before": 0, "captures": "electron", "zero_phonon_line_eV": 2.09, "relaxation_energy_eV": 0.24, "mean_phonon_energy_meV": 25, "huang_rhys_factor": 9.7, "classical_barrier_to_nonradiative_capture_eV": 3.6, "emission_peak_if_radiative_eV": 1.85, "emission_width_at_300_K_eV": 0.27}}}}, "formation_energy_from_the_elements_in_mid_gap": {"about": "The guest comes from its element at 0 K, and any atom that it replaces returns to its own, so no compound limits their chemical potentials. The Fermi level is in the middle of HSE06's gap, and each method has its own lowest charge there. The elements have r²SCAN's structures and magnetic orders in each method, but for weak moments and moves worth under 0.05 eV, and any change that r²SCAN found in a larger supercell is added in each. Unless it's noted otherwise, the r²SCAN and rev-vdW-DF2 values are VASP's, shifted by our DFT code's difference from it on single points in r²SCAN. The HSE06 value comes from the same code and supercells as its levels, with no dispersion forces. The rev-vdW-DF2 value comes from single points in VASP on r²SCAN's structures and spins, at each charge within 0.5 eV of the lowest in r²SCAN. HSE06's and rev-vdW-DF2's formation energies haven't been checked against measurements.", "r²SCAN": {"program": "VASP, shifted towards our DFT code", "charge": -1, "energy_eV": 2.41}, "HSE06": {"program": "our DFT code", "charge": -1, "energy_eV": 2.41, "by_charge_with_fermi_level_at_valence_band_top_eV": {"+1": 2.64, "0": 2.79, "−1": 3.66}}, "rev-vdW-DF2": {"program": "VASP, shifted towards our DFT code", "charge": -1, "energy_eV": 2.34}, "agreement": {"on_the_sign": "they agree", "spread_eV": 0.07, "spread_as_percent_of_the_mean_size": 3}}, "explaining_quantities": {"about": "These are for the first supercell, and the charges that came out stable, except those whose energy is only an estimate. Each functional relaxes from the last one's structure, and stops once it's predicted to gain under 8 meV more (16 in r²SCAN, after its first step), so distances may be a few hundredths of an Å off its own minimum, or still the last one's. One k-point can split bonds that should be equal, by as much as 6% for a soft centre in a narrow gap, and so a splitting of that size doesn't show a real distortion. A guest's move off its site may be false too. Orbitals are Kohn–Sham ones at the supercell's one k-point, which misses the band edges, and count from that functional's own valence-band top with no correction for the cell's charge, so they aren't transition levels. The nearest atoms needn't all be bonded.", "host_band_edges_on_r²SCAN's_structure_with_the_mean_potentials_aligned": {"r²SCAN": {"valence_band_top_eV": 0.0, "conduction_band_bottom_eV": 1.95}, "HSE06": {"valence_band_top_eV": -0.34, "conduction_band_bottom_eV": 2.16}}, "host_static_permittivity_in_r²SCAN_principal_values": [9.2, 9.2, 9.2], "r²SCAN": {"moments_and_shares": "within VASP's atomic spheres", "nearest_atoms_of_the_replaced_atom_Å": {"Se": [2.47, 2.47, 2.47, 2.47]}, "by_charge": {"0": {"nearest_atoms_Å": {"Se": [2.58, 2.58, 2.58, 2.58]}, "guest_off_its_site_Å": 0.07, "largest_move_of_a_host_atom_Å": 0.14, "percent_of_the_trapped_carrier_on_the_guest": 40}, "-1": {"nearest_atoms_Å": {"Se": [2.55, 2.61, 2.62, 2.63]}, "guest_off_its_site_Å": 0.1, "largest_move_of_a_host_atom_Å": 0.18, "the_cell's_moment_μB": 0, "highest_filled_orbital": {"eV": 0.55, "percent_on_the_guest": 37}, "lowest_empty_orbital": {"eV": 2.86, "percent_on_the_guest": 2}}}}, "HSE06": {"moments_and_shares": "Hirshfeld's and Voronoi's, in our DFT code", "nearest_atoms_of_the_replaced_atom_Å": {"Se": [2.47, 2.47, 2.47, 2.47]}, "by_charge": {"+1": {"nearest_atoms_Å": {"Se": [2.52, 2.57, 2.57, 2.57]}, "guest_off_its_site_Å": 0.11, "largest_move_of_a_host_atom_Å": 0.16, "the_cell's_moment_μB": 2, "moment_on_the_guest_μB": 0.42, "highest_filled_orbital": {"eV": -0.09, "percent_on_the_guest": 4}, "lowest_empty_orbital": {"eV": 0.59, "percent_on_the_guest": 21}}, "0": {"nearest_atoms_Å": {"Se": [2.55, 2.55, 2.56, 2.56]}, "guest_off_its_site_Å": 0.06, "largest_move_of_a_host_atom_Å": 0.12, "the_cell's_moment_μB": 1, "moment_on_the_guest_μB": 0.28, "highest_filled_orbital": {"eV": 0.21, "percent_on_the_guest": 17}, "lowest_empty_orbital": {"eV": 0.84, "percent_on_the_guest": 27}}, "-1": {"nearest_atoms_Å": {"Se": [2.52, 2.58, 2.59, 2.6]}, "guest_off_its_site_Å": 0.1, "largest_move_of_a_host_atom_Å": 0.15, "the_cell's_moment_μB": 0, "highest_filled_orbital": {"eV": 0.51, "percent_on_the_guest": 25}, "lowest_empty_orbital": {"eV": 3.43, "percent_on_the_guest": 2}}}}, "DD-RSH-CAM": {"moments_and_shares": "Hirshfeld's and Voronoi's, in our DFT code", "nearest_atoms_of_the_replaced_atom_Å": {"Se": [2.47, 2.47, 2.47, 2.47]}, "by_charge": {"+1": {"nearest_atoms_Å": {"Se": [2.52, 2.56, 2.56, 2.56]}, "guest_off_its_site_Å": 0.11, "largest_move_of_a_host_atom_Å": 0.17, "the_cell's_moment_μB": 2, "moment_on_the_guest_μB": 0.41, "highest_filled_orbital": {"eV": -0.13, "percent_on_the_guest": 3}, "lowest_empty_orbital": {"eV": 1.05, "percent_on_the_guest": 21}}, "0": {"nearest_atoms_Å": {"Se": [2.54, 2.54, 2.55, 2.56]}, "guest_off_its_site_Å": 0.06, "largest_move_of_a_host_atom_Å": 0.12, "the_cell's_moment_μB": 1, "moment_on_the_guest_μB": 0.28, "highest_filled_orbital": {"eV": 0.22, "percent_on_the_guest": 15}, "lowest_empty_orbital": {"eV": 1.33, "percent_on_the_guest": 27}}, "-1": {"nearest_atoms_Å": {"Se": [2.53, 2.58, 2.59, 2.6]}, "guest_off_its_site_Å": 0.1, "largest_move_of_a_host_atom_Å": 0.16, "the_cell's_moment_μB": 0, "highest_filled_orbital": {"eV": 0.51, "percent_on_the_guest": 22}, "lowest_empty_orbital": {"eV": 4.13, "percent_on_the_guest": 2}}}}}, "structure": {"host": {"relaxed_in": "r²SCAN", "relaxed_by": "our DFT code", "cell": {"a": 11.404}, "sites": [["Mg", "4a", 0, 0, 0], ["Zn", "4b", 0.5, 0.5, 0.5], ["Zn", "24g", 0.0001, 0.25, 0.25], ["Se", "16e", 0.128, 0.128, 0.128], ["Se", "16e", 0.6251, 0.6251, 0.6251]], "starting_structure": "an ordered model of a disordered alloy, made by putting other elements into a structure from the Materials Project or the Crystallography Open Database and relaxing it with the learned potential PET-OMat"}, "defect_in_r²SCAN": {"supercell_vectors_Å": [[0.0, 11.404, 0.0], [-11.404, 0.0, 0.0], [0.0, 0.0, 11.404]], "the_16_nearest_atoms_from_the_guest_by_charge_Å": {"0": [["Se", 1.61, -1.43, -1.42], ["Se", -1.43, 1.61, -1.42], ["Se", 1.51, 1.51, 1.45], ["Se", -1.46, -1.46, 1.55], ["Zn", -2.79, 0.08, -2.79], ["Zn", 0.08, -2.79, -2.8], ["Zn", -2.83, -2.83, 0.06], ["Zn", 0.03, -2.83, 2.91], ["Zn", -2.83, 0.03, 2.91], ["Zn", 2.9, 0.01, 2.87], ["Zn", 0.01, 2.9, 2.87], ["Zn", 0.05, 2.94, -2.84], ["Zn", 2.94, 0.05, -2.84], ["Zn", 2.95, -2.84, 0.04], ["Zn", -2.84, 2.95, 0.04], ["Zn", 2.92, 2.92, 0.0]], "-1": [["Se", -1.47, -1.45, 1.49], ["Se", 1.56, -1.42, -1.53], ["Se", -1.43, 1.57, -1.53], ["Se", 1.55, 1.56, 1.44], ["Zn", -2.81, -2.8, -0.01], ["Zn", 0.04, -2.79, 2.84], ["Zn", -2.81, 0.05, 2.84], ["Zn", 0.1, -2.78, -2.9], ["Zn", -2.79, 0.11, -2.9], ["Zn", 2.92, -2.77, -0.06], ["Zn", 2.91, 0.11, 2.81], ["Zn", -2.79, 2.93, -0.06], ["Zn", 0.09, 2.92, 2.81], ["Zn", 2.91, 0.05, -2.89], ["Zn", 0.03, 2.93, -2.88], ["Zn", 2.91, 2.92, 0.0]]}}}, "notes": {"on all the methods": ["Charges from +3 to −1 were calculated, in a supercell of 64 atoms whose images lie 11.4 Å apart. There, at one mean-value k-point, away from Γ, VASP relaxed 50 defect structures with PBEsol, and then, with r²SCAN, the best at each charge that the defect held. A relaxation stops, often at its first step in the second functional, once it is predicted to gain under 4 meV more in the first or 8 meV in the second (16 after its first step), and that gain is counted. One that runs out of steps may have up to 50 meV left. The size correction (after Kumagai and Oba) uses a static permittivity of 9.2. Of the structures in PBEsol, 12 began from random distortions on the reported site, at charges of +1, 0 and −1. Where PBEsol left other forms near the best there, the lowest few were relaxed in r²SCAN too. That stage found no clearly lower state that is counted. Each of two sites of Zn had its own search through the charges. The numbers here are for the site Zn1, on which the defect costs least in r²SCAN, to within 0.05 eV, at a charge of 0.", "The levels on the other site are only for information, and are from r²SCAN's energies in the first supercell, counted from HSE06's valence-band top. On Zn2 it costs 0.05 eV more in mid-gap, and has (0/−1) at 1.07 eV, though not all of that is settled.", "Only the nearest neighbours are listed, so longer bonds may be left out.", "An element's sites are numbered in the order in which the structure lists them.", "Every value leaves out spin–orbit coupling, which in r²SCAN narrows the host's gap by 0.12 eV (6%). It is strong in the 5d shell of Au, so any level or spin that involves that shell is less sure.", "The host was relaxed with its symmetry kept. On a coarser k-mesh that both codes took, VASP's gap with the supercell's PAW files differs from our DFT code's in HSE06 by −0.019 eV (−0.7%), and in DD-RSH-CAM by −0.023 eV (−0.7%).", "DD-RSH-CAM's share of exact exchange comes from the electronic permittivity in r²SCAN, and wasn't made self-consistent. Fitted to the screening in the random-phase approximation on r²SCAN's bands, its inverse range is 1.22 Å⁻¹.", "The search can still miss a lower structure. In 91 settled defects of a random sample, twelve further random starting structures at each charge that they held lowered the least energy at some Fermi level by over 0.1 eV in 11, in r²SCAN's first supercell. The median of those falls was 0.4 eV (17% of the gap), and the largest 1.9 eV. Counting unstable charges too, 27 of 424 states fell by over 0.1 eV. This record's values include no such further random structures.", "To scale any error here, 0.1 eV is 4% of this crystal's gap in HSE06. The tests and other runs of ours that the methods' notes cite mostly used earlier builds of the programs."], "on r²SCAN": ["Aligned by the mean electrostatic potential, HSE06's valence-band top lies 0.34 eV below r²SCAN's, and its conduction-band bottom 0.20 eV above r²SCAN's, whose gap is 1.95 eV with the supercell's settings. Unless it is said below, a deep level stays put while those edges move, so its depth changes by that edge's shift.", "With r²SCAN, VASP also relaxed the states that are stable or nearly so in a larger supercell, of 128 atoms whose images lie 16.1 Å apart, and corrected them likewise. That changed their energies by +0.10 eV at +1, +0.03 eV at 0, −0.02 eV at 0 with the hole trapped and +0.05 eV at −1. The results include those changes, while the structures are the first cell's. Any other charge takes the change of the nearest one that was repeated without a trapped carrier. Counting from the valence-band top, the first cell alone gave (0/−1) at 1.03 eV.", "At the level (0/−1) the hole is localised on and around one Au (one with 4 Se neighbours). Its energy is taken from the orbital that it empties, in the distorted cell with that orbital filled, since r²SCAN would spread it out, and moves with the valence-band top from r²SCAN to HSE06. It isn't clear whether one of its orbitals shifts with a band edge from r²SCAN to HSE06, which leaves its donor level unsettled.", "At a charge of −1, it has 4 Se at 2.55 to 2.63 Å, where Zn had 4 Se at 2.47 Å. At a charge of 0 the defect has the localised hole. 40% of its orbital is on one Au, with 34% in all on three Se nearby. The Au's 4 bonds to Se, of 2.55 to 2.63 Å, change by between −0.05 and +0.03 Å.", "These energies put the crystal 8 meV per atom above its competing phases of other formulas, which is within the functional's error, so it is taken as level with them, which narrows the chemical potentials' range or fixes them.", "The following capture's numbers are only for information, and aren't settled, since the carrier is loosely trapped, and in an earlier test in GaN such a one's emission came out 0.8 eV too low, or 23% of its gap. At a charge of 0 the defect can capture an electron from the conduction-band bottom, which frees 1.40 eV. The atoms then move, by 2.5 amu^½ Å in mass-weighted distance, and give 0.24 eV to phonons, so the emission peaks at 1.16 eV. That relaxation includes its change of +0.06 eV from the first supercell to the larger one in r²SCAN. Of the first supercell's 0.18 eV, 0.08 eV is the correction for the cell's size, mostly for the ions' polarisation beyond it. The motion and its forces are only those within the cell. By the forces that set off that motion, the phonons' mean energy is 24 meV, and so the Huang–Rhys factor is 10. That makes the band 0.18 eV wide at half its height in the cold, and 0.27 eV at 300 K. The two states' parabolas cross 1.4 eV up, which is the classical barrier to capture without light. Any error in HSE06's gap passes into these energies.", "Where Au has a partly filled d or f shell, its levels are less sure, since r²SCAN misplaces such a shell.", "These numbers aren't settled, and are only for information. With the Fermi level at the valence-band top, the formation energy came out at 1.75 eV at a charge of +2 and 1.54 eV at +1.", "With the Fermi level at the valence-band top, the formation energy is 2.40 eV at a charge of +3. By these runs that charge is never stable, and in a larger cell the defect may not keep it.", "With the Fermi level less than 0.27 eV below the conduction-band bottom its energy is below zero, so it would form until it had pushed the Fermi level back.", "In GaN, two holes that spread as far over their neighbours as this one still came out about 0.2 eV too deep, or 6% of its gap, in the larger supercell. HSE06 often makes so wide a gap too narrow, by a few tenths of an eV or, in the widest, by over 2 eV, so levels may lie further from one edge or both than is given, and one just inside the true gap may be missed. The edges' error also passes into the formation energies of charged states, and of those with a shallow or localised carrier.", "The chemical potentials rest on energies at 0 K in r²SCAN, by our DFT code, of the elements, the host and any competing phases, each relaxed within its symmetry and searched for lower magnetic states in small cells. Those phases were picked from lists of known and predicted crystals by earlier calculations and learned potentials' estimates, so one may have been missed. Unmeasured cells that seem to be only the host with a little of the guest weren't counted.", "The formation energy depends only on the difference between the two chemical potentials, and other pairs may give the same."], "on HSE06": ["Our DFT code then relaxed the perfect cell and six of the defect's structures in HSE06, on the same lattice. The perfect cell's atoms hardly moved. The valence-band top and the gap of 2.50 eV are HSE06's by our DFT code for the crystal's own cell, whose atoms were relaxed likewise, but on a k-mesh and with its symmetry kept. That hardly changed the gap.", "The study in r²SCAN doesn't give +1 as a stable charge. In the hybrid, our test of the orbitals doesn't show the last carriers there to be the band's own. They may still lie largely on the host's atoms, so that charge is less sure.", "At each structure's end our DFT code searched for a lower electronic state, with the net spin free. The atoms were held in that search, so it can miss a state that is lower only once they have moved. For the states that count it found none more than 0.03 eV lower.", "With r²SCAN, VASP also relaxed the states that are stable or nearly so in a larger supercell, of 128 atoms whose images lie 16.1 Å apart, and corrected them likewise. That changed their energies by +0.10 eV at +1, −0.02 eV at 0 and +0.05 eV at −1. HSE06 wasn't run in that cell, and its energies at those charges are given the same changes. Any other charge takes the change of the nearest one that was repeated without a trapped carrier. Where its own hole is spread and not trapped, that state takes the change of the one without it.", "Counting from the valence-band top, the study from r²SCAN's energies, in the same gap, has (0/−1) at 1.09 eV. That study's energy at a charge of 0 isn't plain r²SCAN's, whose self-interaction tends to spread a carrier. The trapped hole's energy is taken from its orbital, as calculated in the same structure without that carrier.", "At a charge of +1, with two unpaired electrons and 65% of the atoms' spin on one Au and three Se, it has 4 Se at 2.52 to 2.57 Å, where Zn had 4 Se at 2.47 Å. At a charge of 0, with one unpaired electron and 55% of the atoms' spin on one Au and one Se, it has 4 Se at 2.55 Å, where Zn had 4 Se at 2.47 Å. At a charge of −1, it has 4 Se at 2.52 to 2.60 Å, where Zn had 4 Se at 2.47 Å.", "The defect's own relaxation in HSE06 gained 0.02 eV at +3, 0.05 eV at +2, 0.03 eV at +1, 0.01 eV at 0 and 0.01 eV at −1. With self-interaction taken out, the study in r²SCAN traps a hole 1.09 eV from the valence-band top, at a charge of 0. Methods can differ by half an eV or more on such a carrier, even on one structure.", "That relaxation includes its change of +0.06 eV from the first supercell to the larger one in r²SCAN. Of the first supercell's 0.21 eV, 0.08 eV is the correction for the cell's size, mostly for the ions' polarisation beyond it. The motion and its forces are only those within the cell. By the forces that set off that motion, the phonons' mean energy is 24 meV, and so the Huang–Rhys factor is 11. That makes the band 0.19 eV wide at half its height in the cold, and 0.29 eV at 300 K. The two states' parabolas cross 1.7 eV up, which is the classical barrier to capture without light. Any error in HSE06's gap passes into these energies. Stiff modes rule the phonons' mean energy, so the Huang–Rhys factor is a lower bound. This isn't the light of a transition within Au's own d or f shells, which wasn't calculated. This hybrid's light, as it's calculated here, wasn't checked against measurement.", "Where Au has a partly filled d or f shell, its levels are less sure, since its starting structures and spins come from semilocal functionals, and a hybrid too can misplace such a shell.", "HSE06 often makes so wide a gap too narrow, by a few tenths of an eV or, in the widest, by over 2 eV, so levels may lie further from one edge or both than is given, and one just inside the true gap may be missed."], "on DD-RSH-CAM": ["Our DFT code then relaxed the perfect cell and seven of the defect's structures in DD-RSH-CAM, on the same lattice. The perfect cell's atoms moved by up to 0.01 Å, which gained 0.02 eV, and the defect's structures were given the same moves beforehand. The valence-band top and the gap of 3.20 eV are DD-RSH-CAM's by our DFT code for the crystal's own cell, whose atoms were relaxed likewise, but on a k-mesh and with its symmetry kept. That hardly changed the gap. DD-RSH-CAM's share of exact exchange falls from 100% at short range to 16% at long range, which is the inverse of the crystal's electronic permittivity, and is half way between at 0.4 Å.", "The study in r²SCAN doesn't give +1 as a stable charge. In the hybrid, our test of the orbitals doesn't show the last carriers there to be the band's own. They may still lie largely on the host's atoms, so that charge is less sure.", "At each structure's end our DFT code searched for a lower electronic state, with the net spin free. The atoms were held in that search, so it can miss a state that is lower only once they have moved. For the states that count it found none more than 0.03 eV lower.", "With r²SCAN, VASP also relaxed the states that are stable or nearly so in a larger supercell, of 128 atoms whose images lie 16.1 Å apart, and corrected them likewise. That changed their energies by +0.10 eV at +1, −0.02 eV at 0 and +0.05 eV at −1. DD-RSH-CAM wasn't run in that cell, and its energies at those charges are given the same changes. Any other charge takes the change of the nearest one that was repeated without a trapped carrier. Where its own hole is spread and not trapped, that state takes the change of the one without it.", "As the Fermi level rises through the gap, the defect's charge goes from +1 to 0, then −1. (+1/0) lies 0.36 eV above the valence-band top and 2.84 eV below the conduction-band bottom. (0/−1) lies 1.11 eV above the valence-band top and 2.09 eV below the conduction-band bottom.", "Counting from the valence-band top, the study from r²SCAN's energies, in HSE06's gap of 2.5 eV, has (0/−1) at 1.09 eV. That puts (0/−1) 1.40 eV below HSE06's conduction-band bottom. That study's energy at a charge of 0 isn't plain r²SCAN's, whose self-interaction tends to spread a carrier. The trapped hole's energy is taken from its orbital, as calculated in the same structure without that carrier.", "At a charge of +1, with two unpaired electrons and 70% of the atoms' spin on one Au and three Se, it has 4 Se at 2.52 to 2.56 Å, where Zn had 4 Se at 2.47 Å. At a charge of 0, with one unpaired electron and 58% of the atoms' spin on one Se and one Au, it has 4 Se at 2.55 Å, where Zn had 4 Se at 2.47 Å. At a charge of −1, it has 4 Se at 2.53 to 2.60 Å, where Zn had 4 Se at 2.47 Å.", "The defect's own relaxation in DD-RSH-CAM gained 0.04 eV at +3, 0.07 eV at +2, 0.04 eV at +1, 0.01 eV at 0 and 0.01 eV at −1. With self-interaction taken out, the study in r²SCAN traps a hole 1.09 eV from the valence-band top, at a charge of 0. Methods can differ by half an eV or more on such a carrier, even on one structure.", "At a charge of 0 the defect can capture an electron from the conduction-band bottom, which frees 2.09 eV. The atoms then move, by 2.5 amu^½ Å in mass-weighted distance, and give 0.24 eV to phonons, so the emission peaks at 1.85 eV. Of that relaxation, 0.08 eV is the correction for the cell's size, mostly for the ions' polarisation beyond it. The motion and its forces are only those within the cell. By the forces that set off that motion, the phonons' mean energy is 25 meV, and so the Huang–Rhys factor is 9.7. That makes the band 0.18 eV wide at half its height in the cold, and 0.27 eV at 300 K. The two states' parabolas cross 3.6 eV up, which is the classical barrier to capture without light. Any error in DD-RSH-CAM's gap passes into these energies. Stiff modes rule the phonons' mean energy, so the Huang–Rhys factor is a lower bound. This isn't the light of a transition within Au's own d or f shells, which wasn't calculated. This hybrid's light, as it's calculated here, wasn't checked against measurement.", "Where Au has a partly filled d or f shell, its levels are less sure, since its starting structures and spins come from semilocal functionals, and a hybrid too can misplace such a shell.", "The search can miss holes that are trapped on separate anions, and the hybrid was given a further start for them only where its notes say so, on one choice of atoms. So a state with several holes may lie lower than any here, by some tenths of an eV or more, which would move or add levels on the valence band's side."]}, "run_times": ["HSE06 single point, with a search for lower states, in our DFT code, 2 runs (64 atoms): 123 to 278 s each on 8 vCPUs (AMD EPYC).", "HSE06 relaxation, with a search for lower states, in our DFT code, 7 runs (64 atoms): 144 to 2,085 s each on 8 vCPUs (AMD EPYC, Intel Xeon).", "HSE06 band edges of the host in our DFT code, 2 runs (16 atoms): 53 to 92 s each on 16 vCPUs (Intel Xeon).", "HSE06 relaxation of the host's own cell in our DFT code (16 atoms): 105 s on 8 vCPUs (Intel Xeon).", "DD-RSH-CAM single point, with a search for lower states, in our DFT code, 2 runs (64 atoms): 200 to 599 s each on 8 vCPUs (Intel Xeon).", "DD-RSH-CAM relaxation, with a search for lower states, in our DFT code, 8 runs (64 atoms): 608 to 4,935 s each on 8 vCPUs (AMD EPYC, Intel Xeon).", "DD-RSH-CAM band edges of the host in our DFT code, 2 runs (16 atoms): 64 to 142 s each on 16 vCPUs (AMD EPYC, Intel Xeon).", "DD-RSH-CAM relaxation of the host's own cell in our DFT code (16 atoms): 224 s on 8 vCPUs (Intel Xeon).", "HSE06 single point of a reference in our DFT code, 2 runs (1 to 2 atoms): 9 to 24 s each on 8 vCPUs (AMD EPYC).", "r²SCAN single point, with a search for lower states, in our DFT code, 3 runs (64 atoms): 57 to 95 s each on 8 vCPUs (AMD EPYC, Intel Xeon).", "r²SCAN single point of a reference in our DFT code, 2 runs (1 to 2 atoms): 4 s each on 8 vCPUs (AMD EPYC)."]}